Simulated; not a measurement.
{"formula": "YbMnO3", "space_group": "P6_3cm", "property": "effective masses", "method": {"name": "r²SCAN+U without spin–orbit coupling or phonons, as the bare bands' conductivity masses, averaged over each edge's carriers at 300 K", "program": "The DFT code and BoltzTraP2 26.3.1"}, "notes": ["A carrier's mass is the harmonic mean over directions.", "The distance to the next band is the least at one k-point, among the states within 0.1 eV of the edge.", "The masses are averaged over magnetic domains.", "A density-of-states mass is that of one band with both spins which would hold as many carriers.", "Spin–orbit coupling on its heavy atoms can change the masses markedly.", "The moments are held in their order, which a real crystal may have lost at 300 K. Another order, even of nearly the same energy, can halve or double a heavy mass.", "Values are capped at 50 mₑ. A heavier mass is only rough, and the interpolation's noise can make it far too light.", "These masses can depend strongly on the U, and with the same U two codes differed by a quarter in one of our tests. Real carriers in such a crystal may hop as small polarons, which are left out.", "The remaining notes are on the crystal's structure and ground state.", "r²SCAN binds trivalent Yb too weakly, by about 0.6 eV for each Yb atom beyond its usual error, and divalent YbCl₂ by 0.4, in our tests against measurement. It also puts Yb's filled 4f levels too high, which narrows the gap of a compound of divalent Yb or closes it.", "Beside the open 4f shell of trivalent Ce, Eu or Yb, the gap in r²SCAN+U usually opens at the 4f levels, and was 4 to 8 times too narrow in our tests on five oxides.", "With spin–orbit coupling a gap in r²SCAN+U is usually too narrow, so it needn't be nearer the real one than the gap without.", "r²SCAN+U can choose the wrong magnetic order, or give one to a crystal that really has none."], "caution": "Some of these results are doubtful; see the notes after them.", "values": {"electron_mass_mₑ": 27, "electron_masses_by_direction_mₑ": {"in the ab plane": "over 50", "along c": 12}, "electron_density_of_states_mass_mₑ": 12, "effective_density_of_conduction_states_at_300_K_per_cm3": 9.8e+20, "conduction_bottom_at": "M", "distance_to_the_next_conduction_band_of_its_spin_eV": 0.0, "distance_to_the_conduction_bottom_of_the_other_spin_eV": 0.51, "hole_mass_mₑ": 6.9, "hole_masses_by_direction_mₑ": {"in the ab plane": 5.1, "along c": 24}, "hole_density_of_states_mass_mₑ": 9.0, "effective_density_of_valence_states_at_300_K_per_cm3": 6.7e+20, "valence_top_at": "Γ", "distance_to_the_next_valence_band_of_its_spin_eV": 0.0, "distance_to_the_valence_top_of_the_other_spin_eV": 0.02}, "structure": {"cell": {"a": 6.062, "c": 11.353}, "sites": [["Yb", "2a", 0, 0, 0], ["Yb", "4b", "1/3", "2/3", 0.0423], ["Mn", "6c", 0.3336, 0, 0.2744], ["O", "2a", 0, 0, 0.2989], ["O", "4b", "1/3", "2/3", 0.2543], ["O", "6c", 0.3066, 0, 0.1097], ["O", "6c", 0.3596, 0, 0.439]], "relaxed_in": "r²SCAN+U (U = 1.7 eV on Mn)", "starting_structure": "a measured one from the Crystallography Open Database"}, "ground_state": {"method": "r²SCAN+U", "program": "dft", "energy_above_hull_meV_per_atom": 0, "magnetic_order": "ferrimagnetic", "kind_of_order_is_decided_in_this_method": false}, "notes_on_the_results": {"notes": ["Electrons, whose edge lies at M: 67 mₑ in the ab plane and 12.2 along c, with a harmonic mean of 26.8. Their density-of-states mass, that of one band with both spins which would hold as many carriers as all their valleys do, is 11.5 mₑ. At the edge's own wavevector, the next band of its spin lies 0.08 eV higher. Among the states within 0.1 eV of the edge, that vertical distance falls to zero. The other spin's edge lies about 0.51 eV higher.", "HSE06 puts the conduction bottom at Γ, so the electrons' masses may differ from these.", "The gap of these bands, 0.78 eV, is well under HSE06's, 2.61, but HSE06 can overstate the gaps of such compounds, so either may be the nearer.", "The remaining notes are on the crystal's structure and ground state.", "The magnetic order is undecided, since the lowest states are too close to rank with confidence.", "The ground state's band edges weren't searched for again with spin–orbit coupling, so its gap with that may be too wide."], "on_the_method": {"known_error": "We have no test on magnets or on bands as narrow as its electrons' and holes', whose masses depend strongly on the functional and the U, and whose real carriers often hop as small polarons."}}, "run_times": {"this_property": ["r²SCAN+U single point with band energies, 7 runs (30 atoms, 108 k-points, spin-polarised): from 5.8 min (bands at 34 k-points) to 14 min (bands at 160 k-points) on 16 vCPUs, summing to 61 min.", "BoltzTraP2, band interpolation and Boltzmann transport (30 atoms, 27 bands, 291 irreducible k-points): 11 s on 4 vCPUs (AMD EPYC).", "Together these used 16 vCPU-hours."]}}